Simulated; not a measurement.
{"formula": "CaW3O9", "space_group": "P2_1/m", "property": "electric field gradients and quadrupole couplings", "method": {"name": "r²SCAN+U (U = 3 eV on W)", "program": "dft", "known_error": "In our tests on 74 crystals, none a known magnet or with a U, 83 quadrupole couplings lay typically 10% from the measured ones, but small ones can be far off, and in four salts with nearly degenerate d orbitals Fe's Mössbauer splittings were mostly 1.6 to 3 times too large."}, "notes": ["The gradients are for atoms at rest. Vzz is the tensor's principal value of largest size. A coupling is the size of eQVzz/h, for the isotope's tabulated quadrupole moment Q (Stone, IAEA, INDC(NDS)-0833, 2021). A site's number counts its element's sites in the structure's order.", "Spin–orbit coupling is left out, which can move the gradients at and beside W. In our tests it moved some heavy elements' by next to nothing, and Bi's in Bi₂Se₃ by over half.", "We haven't compared a gradient at W1 and W2 with measurement, so the known error doesn't cover it.", "The gradients are those of the magnetic state, whose order, uneven filling of the orbitals or slight distortion can give a site a gradient or an asymmetry that the structure's symmetry forbids. Where it makes a site's atoms differ, the largest is given. An NQR line leaves out the hyperfine field of that order, which would split it.", "The remaining notes are on the crystal's structure and ground state.", "The magnetic orders were compared without spin–orbit coupling, which is strong on W, and can change which is lowest.", "r²SCAN+U can choose the wrong magnetic order, or give one to a crystal that really has none.", "A U can give moments to a compound with one d electron that really has none, as it does the metal SrVO₃, and VO₂, whose ions really pair."], "caution": "Some of these results are doubtful; see the notes after them.", "values": {"sites": {"Ca": {"Vzz_1e21_V_per_m2": 2.78, "asymmetry": 0.05, "isotope": "43Ca", "quadrupole_coupling_size_MHz": 2.74, "highest_NQR_line_MHz": 0.587}, "W1": {"Vzz_1e21_V_per_m2": -22.5, "asymmetry": 0.51}, "W2": {"Vzz_1e21_V_per_m2": -9.77, "asymmetry": 0.69}, "O1": {"Vzz_1e21_V_per_m2": 1.03, "asymmetry": 0.18, "Vzz_axis": "along b", "isotope": "17O", "quadrupole_coupling_size_MHz": 0.639, "highest_NQR_line_MHz": 0.19}, "O2": {"Vzz_1e21_V_per_m2": 3.73, "asymmetry": 0.08, "Vzz_axis": "along b", "isotope": "17O", "quadrupole_coupling_size_MHz": 2.31, "highest_NQR_line_MHz": 0.691}, "O3": {"Vzz_1e21_V_per_m2": 4.19, "asymmetry": 0.37, "Vzz_axis": "along b", "isotope": "17O", "quadrupole_coupling_size_MHz": 2.59, "highest_NQR_line_MHz": 0.758}, "O4": {"Vzz_1e21_V_per_m2": 4.36, "asymmetry": 0.46, "Vzz_axis": "towards a neighbouring W", "isotope": "17O", "quadrupole_coupling_size_MHz": 2.7, "highest_NQR_line_MHz": 0.779}, "O5": {"Vzz_1e21_V_per_m2": -1.71, "asymmetry": 0.97, "isotope": "17O", "quadrupole_coupling_size_MHz": 1.06, "highest_NQR_line_MHz": 0.281}, "O6": {"Vzz_1e21_V_per_m2": 2.03, "asymmetry": 0.65, "Vzz_axis": "towards a neighbouring W", "isotope": "17O", "quadrupole_coupling_size_MHz": 1.26, "highest_NQR_line_MHz": 0.353}}}, "structure": {"cell": {"a": 5.351, "b": 7.45, "c": 8.174, "beta": 92.57}, "sites": [["Ca", "2e", 0.0354, 0.25, 0.4409], ["W", "2a", 0, 0, 0], ["W", "4f", 0.4689, 0.0025, 0.6939], ["O", "2e", 0.0715, 0.25, 0.9846], ["O", "2e", 0.3695, 0.25, 0.6707], ["O", "2e", 0.4389, 0.25, 0.3112], ["O", "4f", 0.1661, 0.5542, 0.7856], ["O", "4f", 0.2742, 0.5378, 0.4727], ["O", "4f", 0.3173, 0.5419, 0.134]], "relaxed_in": "r²SCAN+U (U = 3 eV on W)", "starting_structure": "a calculated one from the Alexandria database"}, "ground_state": {"method": "r²SCAN+U", "program": "dft", "energy_above_hull_meV_per_atom": 19, "magnetic_order": "ferromagnetic"}, "notes_on_the_results": {"notes": ["By Löwdin's projections, O2's p orbital along the axis of Vzz holds 1.59 electrons, and the two across it 1.68 each on average; O3's p orbital along the axis of Vzz holds 1.59 electrons, and the two across it 1.69 each on average; O4's p orbital along the axis of Vzz holds 1.57 electrons, and the two across it 1.68 each on average. These counts move charge from anions to cations, so they compare only between sites with like neighbours, and to about 0.03 electron. In our tests an imbalance of under 0.2 electron followed the gradient poorly.", "At Ca, W1 and W2, a coarser mesh of k-points may change the gradient by up to a quarter, or by 0.04 × 10²¹ V/m² where it is small.", "Where the asymmetry is near 1, Vzz's sign and axis say little.", "The remaining notes are on the crystal's structure and ground state.", "The electrons with a U may settle in several states, and this is the lowest that a search found in this cell.", "The crystal comes out as a metal with its U, which suits insulators: a U favours moments, and an order of charges or orbitals that would open a gap can be missed."]}, "run_times": {"this_property": ["r²SCAN+U single point with electric field gradients, 2 runs (26 atoms, spin-polarised): 68 s (160 k-points) and 1.7 min (320 k-points) on 16 vCPUs.", "r²SCAN+U single point (26 atoms, 280 k-points, spin-polarised): 1.8 min on 16 vCPUs (AMD EPYC).", "Together these used 74 vCPU-minutes."]}}